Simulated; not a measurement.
{"formula": "Sc2HfIr2", "space_group": "P-3m1", "property": "plasma frequency and Fermi velocity", "method": {"name": "r²SCAN", "program": "The DFT code and BoltzTraP2 26.3.1", "known_error": "In our tests on 28 metals, its plasma frequencies missed the measured ones by 13% in the median and were mostly too high, most of all in the magnets Fe and FeSn, at 1.7 and 2.6 times the measured."}, "notes": ["BoltzTraP2 interpolated the bands from 231 irreducible k-points. The sums over the Fermi surface are at 300 K, without spin–orbit coupling. The plasma frequency is Drude's, unscreened. All electrons are taken to have one mean free path λ, which isn't calculated. Correlations that make electrons heavier are left out."], "values": {"plasma_frequency_eV": 4.39, "rms_fermi_velocity_1e5_m_per_s": 5.33, "resistivity_times_mean_free_path_1e-16_ohm_m2": 14.1, "lowest_plasma_frequency_eV": 4.25, "highest_plasma_frequency_eV": 4.67, "resistivity_times_mean_free_path_along_best_axis_1e-16_ohm_m2": 12.4, "resistivity_times_mean_free_path_along_worst_axis_1e-16_ohm_m2": 15.1}, "structure": {"cell": {"a": 4.467, "c": 5.702}, "sites": [["Sc", "2d", "1/3", "2/3", 0.3453], ["Hf", "1a", 0, 0, 0], ["Ir", "2d", "1/3", "2/3", 0.8397]], "relaxed_in": "r²SCAN", "starting_structure": "a calculated one from the Alexandria database"}, "ground_state": {"method": "r²SCAN", "program": "dft", "energy_above_hull_meV_per_atom": 33, "magnetic_order": "none"}, "notes_on_the_results": {"notes": ["The plasma frequency is 4.25 eV in the ab plane and 4.67 along c, with a root mean square of 4.39. On their own k-mesh, these sums have 0.51 states per eV and atom at the Fermi level.", "The resistivity times λ is 15.1 × 10⁻¹⁶ Ω m² in the ab plane and 12.4 along c, with a harmonic mean of 14.1."]}, "run_times": {"this_property": ["r²SCAN single point with band energies, 3 runs (5 atoms, 525 k-points): from 10 s (bands at 98 k-points) to 16 s (bands at 231 k-points) on 4 vCPUs (AMD EPYC), summing to 41 s.", "BoltzTraP2, band interpolation and Boltzmann transport, 2 runs (5 atoms, 3 bands): 5 s (98 irreducible k-points) and 7 s (231 irreducible k-points) on 4 vCPUs (Intel Xeon).", "Together these used 3.5 vCPU-minutes."]}}